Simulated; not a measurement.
{"formula": "SrCaFeNbO6", "space_group": "F-43m", "property": "phonon spectrum", "method": {"name": "harmonic phonons by finite displacements in r²SCAN+U", "program": "Our DFT code for the forces and phonopy 4.13 for the interpolation, with our own scripts for the force constants and sums", "known_error": "In our tests of r²SCAN, 11 of 136 crystals with a measured structure had an imaginary mode, and in 7 crystals whose lowest mode was at 20i to 73i cm⁻¹, VASP's lay within 9 cm⁻¹ of it."}, "notes": ["The force constants are from frozen waves at 4 distinct wavevectors, on a superlattice that is at least 11 Å across.", "Its magnetic state has less symmetry than its space group, as has any distortion that comes with it, which can split modes, and where it makes two kinds of one named point, the softer is listed.", "The LO–TO splitting is from Born charges and ε∞ found by perturbation theory in our DFT code with PBEsol+U, on the crystal as relaxed in PBEsol+U, with a U of 3.5 eV on Fe, so the longitudinal modes and the highest frequency are less sure than the rest.", "The zone's boundary is listed only where a wave doubles the cell.", "The dispersion's lines are in the reciprocal axes of the conventional cell, and run from Γ up to the wave that doubles the primitive cell. A point with * is interpolated, which is least sure for the lowest branches, and can make a real mode imaginary. At ζ = 0 the longitudinal modes have their shift for that direction. The moments make some equivalent directions unlike. Each line is only one of those, and its indices don't say which.", "A negative frequency is an imaginary one.", "The remaining notes are on the crystal's structure and ground state.", "In our tests on oxides, the gap in r²SCAN with a U missed measured ones by 0.5 eV on average, and was about as often too wide as too narrow.", "r²SCAN+U can choose the wrong magnetic order, or give one to a crystal that really has none."], "caution": "Some of these results are doubtful; see the notes after them.", "values": {"has_imaginary_modes": true, "most_imaginary_frequency_cm-1": -187, "most_imaginary_at": "Γ", "highest_frequency_cm-1": 868, "optical_frequencies_at_gamma_cm-1": [-187, -187, -187, -91, -91, -89, 125, 125, 125, 188, 189, 189, 222, 222, 226, 349, 349, 349, 417, 417, 417, 575, 575, 607, 607, 607, 868], "frequencies_at_zone_boundary_cm-1": {"X": [-174, -77, -77, 79, 92, 92, 108, 108, 155, 178, 189, 192, 231, 232, 232, 246, 256, 256, 314, 314, 406, 406, 432, 454, 587, 591, 595, 595, 785, 834], "L": [-107, -84, -84, -49, -48, 69, 100, 100, 113, 122, 122, 139, 232, 263, 263, 277, 279, 279, 348, 348, 364, 365, 423, 448, 550, 551, 629, 629, 821, 847]}, "dispersion_cm-1": {"(ζ, 0, 0)": {"ζ = 0": [-187, -187, -187, -91, -89, 0, 0, 0, 85, 125, 125, 144, 188, 189, 189, 222, 225, 346, 349, 349, 399, 417, 417, 422, 575, 575, 607, 607, 772, 868], "ζ = 1/2*": [-180, -101, -101, -59, -57, 82, 82, 86, 122, 123, 135, 188, 208, 211, 212, 244, 244, 268, 336, 336, 415, 416, 417, 435, 578, 583, 602, 603, 786, 858], "ζ = 1": [-174, -77, -77, 79, 92, 92, 108, 108, 155, 178, 189, 192, 231, 232, 232, 246, 256, 256, 314, 314, 406, 406, 432, 454, 587, 591, 595, 595, 785, 834]}, "(ζ, ζ, 0)": {"ζ = 0": [-187, -187, -187, -91, -89, 0, 0, 0, 87, 125, 125, 144, 188, 189, 189, 222, 226, 346, 349, 349, 401, 417, 417, 422, 575, 575, 607, 607, 775, 868], "ζ = 1/2*": [-124, -84, -78, -48, 30, 93, 93, 100, 122, 127, 140, 188, 192, 239, 243, 262, 277, 301, 321, 333, 379, 382, 429, 452, 548, 585, 600, 628, 807, 847], "ζ = 1": [-174, -77, -77, 79, 92, 92, 108, 108, 155, 178, 189, 192, 231, 232, 232, 246, 256, 256, 314, 314, 406, 406, 432, 454, 587, 591, 595, 595, 785, 834]}, "(ζ, ζ, ζ)": {"ζ = 0": [-187, -187, -187, -91, -89, 0, 0, 0, 86, 125, 125, 144, 188, 189, 189, 222, 225, 346, 349, 349, 400, 417, 417, 422, 575, 575, 607, 607, 774, 868], "ζ = 1/4*": [-158, -141, -141, -83, -82, 72, 72, 77, 118, 125, 125, 155, 171, 221, 222, 261, 263, 318, 328, 328, 406, 406, 412, 437, 562, 563, 619, 619, 792, 863], "ζ = 1/2": [-107, -84, -84, -49, -48, 69, 100, 100, 113, 122, 122, 139, 232, 263, 263, 277, 279, 279, 348, 348, 364, 365, 423, 448, 550, 551, 629, 629, 821, 847]}}, "density_of_states": {"bin_width_cm-1": 50, "percent_of_modes": [1, 9, 11, 8, 9, 8, 8, 5, 7, 2, 0, 7, 6, 0, 0, 1, 4, 1], "percent_imaginary": 12.8}, "mean_frequency_cm-1": null, "zero_point_energy_meV_per_atom": null, "vibrational_entropy_J_per_K_mol_atoms": null, "isochoric_heat_capacity_J_per_K_mol_atoms": null}, "structure": {"cell": {"a": 7.909}, "sites": [["Sr", "4a", 0, 0, 0], ["Ca", "4b", 0.5, 0.5, 0.5], ["Fe", "4c", 0.25, 0.25, 0.25], ["Nb", "4d", 0.75, 0.75, 0.75], ["O", "24g", 0.5013, 0.25, 0.25]], "relaxed_in": "r²SCAN+U (U = 2.5 eV on Fe)", "starting_structure": "a calculated one from the Materials Project"}, "ground_state": {"method": "r²SCAN+U", "program": "our DFT code", "energy_above_hull_meV_per_atom": 59, "magnetic_order": "antiferromagnetic"}, "notes_on_the_results": {"notes": ["There are imaginary modes at 4 of the 4 wavevectors that were calculated. The lowest calculated mode is 187i cm⁻¹ at Γ. It has 100% of its kinetic energy on O. O moves furthest. So the crystal would distort at 0 K, unless zero-point motion prevents it. Heat can make such a structure stable, which harmonic phonons can't show.", "The optical frequencies at Γ are without the shift of the longitudinal modes, which takes none above the highest.", "The sums over the modes don't count as values, since they need every mode to be real. With every imaginary mode, which is 12.8% of all, taken as a real one of the same size, the sums over the zone give a mean frequency of 304 cm⁻¹, a zero-point energy of 56.6 meV per atom, and at 298 K an entropy of 25.2 and a heat capacity of 20.2 J/(K·mol of atoms). The lowest gap in the spectrum runs from 459 to 547 cm⁻¹.", "The forces are those of its calculated antiferromagnetic order at 0 K."]}, "run_times": {"this_property": ["Our DFT code, r²SCAN+U single point (20 atoms, 64 k-points, spin-polarised): 38 s on 4 vCPUs (AMD EPYC).", "Our DFT code, r²SCAN+U single point, 60 runs (spin-polarised): from 18 s (20 atoms, 64 k-points) to 64 s (40 atoms, 32 k-points) on 16 vCPUs (AMD EPYC), summing to 36 min.", "Our DFT code, PBEsol+U single point, 2 runs (20 atoms, spin-polarised): 7 s (32 k-points) and 32 s (196 k-points) on 4 vCPUs (AMD EPYC).", "Our DFT code, PBEsol+U relaxation (20 atoms, 32 k-points, spin-polarised, 9 steps): 37 s on 4 vCPUs (AMD EPYC).", "Our DFT code, PBEsol+U single point with band energies, 2 runs (20 atoms, 196 k-points, spin-polarised): 13 s (bands at 6 k-points) and 20 s (bands at 35 k-points) on 16 vCPUs (AMD EPYC).", "Our DFT code, PBEsol+U DFPT permittivity and Born charges with their ground state (20 atoms, 64 k-points, further k-points of its own for the field's response, spin-polarised): 23 s on 16 vCPUs (AMD EPYC).", "phonopy, phonon spectrum and thermal properties from given force constants (10 atoms): 5 s on 4 vCPUs (Intel Xeon).", "phonopy, phonon density of states from given force constants (10 atoms): 4 s on 4 vCPUs (Intel Xeon).", "phonopy, phonon dispersion from given force constants (10 atoms): 2 s on 4 vCPUs (Intel Xeon).", "Together these used 10 vCPU-hours."]}}